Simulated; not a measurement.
{"formula": "CuAl5Po8", "space_group": "C2", "property": "electric field gradients and quadrupole couplings", "method": {"name": "r²SCAN+rVV10", "program": "dft", "known_error": "In our tests on 74 crystals, 83 quadrupole couplings of various elements lay typically 10% from the measured ones, and within 25% four times in five, though small ones can be far off."}, "notes": ["The gradients are for atoms at rest. Vzz is the tensor's principal value of largest size. A coupling is the size of eQVzz/h, for the isotope's tabulated quadrupole moment Q (Stone, IAEA, INDC(NDS)-0833, 2021). A site's number counts its element's sites in the structure's order.", "Spin–orbit coupling is left out, which can move the gradients at and beside Po. In our tests it moved some heavy elements' by next to nothing, and Bi's in Bi₂Se₃ by over half.", "The remaining notes are on the crystal's structure and ground state.", "Nearly all the compounds of Po from which the hull is built are copies of like elements' compounds, so a missing competing phase is likelier than usual.", "Without spin–orbit coupling, the gap in r²SCAN+rVV10 of a compound of Pb, Bi or Po can be far wider than the real one, as it is in PbTe and Bi₂Te₃.", "With spin–orbit coupling a gap in r²SCAN+rVV10 is usually too narrow, so it needn't be nearer the real one than the gap without."], "caution": "Some of these results are doubtful; see the notes after them.", "structure": {"cell": {"a": 8.699, "b": 12.19, "c": 8.699, "beta": 90.08}, "sites": [["Cu", "2a", 0, 0, 0], ["Al", "2a", 0, 0.5131, 0], ["Al", "2b", 0, 0.5024, 0.5], ["Al", "2b", 0, 0.9901, 0.5], ["Al", "4c", 0.2368, 0.7515, 0.2473], ["Po", "4c", 0.0149, 0.3665, 0.2473], ["Po", "4c", 0.0256, 0.8686, 0.7573], ["Po", "4c", 0.2409, 0.1342, 0.0164], ["Po", "4c", 0.2461, 0.1359, 0.4776]], "relaxed_in": "r²SCAN+rVV10", "starting_structure": "a guess, made by putting other elements into another crystal's structure, with its cell estimated from like compounds, by learned potentials and a fit to DFT's volumes"}, "values": {"sites": {"Cu": {"Vzz_1e21_V_per_m2": -0.46, "asymmetry": 0.27, "Vzz_axis": "at 39° to its shortest bond (to Po)", "isotope": "63Cu", "quadrupole_coupling_size_MHz": 2.44, "highest_NQR_line_MHz": 1.23}, "Al1": {"Vzz_1e21_V_per_m2": -1.42, "asymmetry": 0.85, "isotope": "27Al", "quadrupole_coupling_size_MHz": 5.03, "highest_NQR_line_MHz": 1.36}, "Al2": {"Vzz_1e21_V_per_m2": -0.133, "asymmetry": 0.74, "isotope": "27Al", "quadrupole_coupling_size_MHz": 0.471, "highest_NQR_line_MHz": 0.13}, "Al3": {"Vzz_1e21_V_per_m2": -1.42, "asymmetry": 0.83, "isotope": "27Al", "quadrupole_coupling_size_MHz": 5.02, "highest_NQR_line_MHz": 1.37}, "Al4": {"Vzz_1e21_V_per_m2": -1.22, "asymmetry": 0.96, "isotope": "27Al", "quadrupole_coupling_size_MHz": 4.33, "highest_NQR_line_MHz": 1.15}, "Po1": {"Vzz_1e21_V_per_m2": -42.9, "asymmetry": 0.19}, "Po2": {"Vzz_1e21_V_per_m2": -60.6, "asymmetry": 0.39}, "Po3": {"Vzz_1e21_V_per_m2": -65.1, "asymmetry": 0.37}, "Po4": {"Vzz_1e21_V_per_m2": -41.6, "asymmetry": 0.27}}}, "ground_state": {"method": "r²SCAN+rVV10", "program": "dft", "energy_above_hull_meV_per_atom": 24, "magnetic_order": "none"}, "notes_on_the_results": {"notes": ["By Löwdin's projections, Cu's d orbitals hold 9.86 electrons, and dxy + dx²−y² − (dxz + dyz)/2 − dz² is 0.00, with z along the axis of Vzz. These counts move charge from anions to cations, so they compare only between sites with like neighbours, and to about 0.03 electron. A positive imbalance makes Vzz more positive, but uneven p orbitals, which aren't counted, often outweigh it.", "We haven't compared a gradient at Po1, Po2, Po3 and Po4 with measurement, so the known error doesn't cover it.", "Where the asymmetry is near 1, Vzz's sign and axis say little."]}, "run_times": {"this_property": ["r²SCAN+rVV10 single point with electric field gradients (14 atoms, 90 k-points): 36 s on 16 vCPUs (Intel Xeon).", "r²SCAN+rVV10 single point (14 atoms, 90 k-points): 42 s on 16 vCPUs (Intel Xeon).", "Together these used 21 vCPU-minutes."]}}